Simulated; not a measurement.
{"formula": "Sr2Au4Ge3Si", "space_group": "P-4m2", "property": "surface energy and work function", "of": {"face": "(1 1 2)", "termination": "AuGe, with Sr2Au2GeSi at 0.66 Å beneath it as cut"}, "method": {"name": "r²SCAN on a slab", "program": "dft", "known_error": "In our r²SCAN tests, work functions were 0.2 eV too low on average and up to 0.7 (37 faces of 16 crystals), and five elements' mean surface energies within 21% of measurement; compounds' are untested."}, "notes": ["The surface stress is rough: in our test on one face of a metal, it went from 0.8 to 1.9 N/m with the mesh and the thickness.", "The cut breaks 10.3 Sr–Au (3.44 to 3.45 Å), 7.7 Au–Ge (2.59 to 2.64 Å), 7.7 Sr–Ge (3.39 to 3.47 Å), 2.6 Au–Au (3.16 Å), 2.6 Au–Si (2.59 Å) and 2.6 Sr–Si (3.47 Å) bonds per nm², besides 2.6 Ge–Si (3.16 Å) contacts, for the two new faces together.", "The slab is bare and stoichiometric. A learned potential (PET-OMat) chose its cut and starting positions, from which r²SCAN relaxed it. A reconstruction may have been missed, and no other thickness was tried.", "The values leave out spin–orbit coupling."], "values": {"surface_energy_J_per_m2": 0.7, "work_function_eV": 3.88, "tensile_surface_stress_averaged_over_directions_N_per_m": 1.2, "outer_atoms_move_out_from_slab_middle_A": {"Ge": 0.15, "Au": -0.45}}, "structure": {"cell": {"a": 4.475, "c": 10.562}, "sites": [["Sr", "2g", 0, 0.5, 0.2484], ["Au", "1a", 0, 0, 0], ["Au", "1b", 0.5, 0.5, 0], ["Au", "2g", 0, 0.5, 0.623], ["Ge", "1c", 0.5, 0.5, 0.5], ["Ge", "2g", 0, 0.5, 0.8666], ["Si", "1d", 0, 0, 0.5]], "relaxed_in": "r²SCAN", "starting_structure": "a calculated one from the Alexandria database", "slab": {"atoms": 40, "thickness_A": 10.9, "surface_cell": {"a": 6.33, "b": 12.31, "gamma": 90.0}}}, "ground_state": {"method": "r²SCAN", "program": "dft", "energy_above_hull_meV_per_atom": 37, "magnetic_order": "none"}, "run_times": {"this_property": ["The learned potential PET-OMat, first guess at the structure, which DFT may not use (10 atoms): 12 s on 4 vCPUs (AMD EPYC).", "The learned potential PET-OMat, screening and relaxations of candidate slabs, 3 runs (at most 112 atoms): from 38 s (1 face) to 5.2 min (13 faces) on 16 vCPUs (AMD EPYC), summing to 6.6 min.", "r²SCAN relaxation in a fixed cell, 5 runs (cell with vacuum): from 62 s (20 atoms, 81 k-points, 5 steps) to 3.2 min (40 atoms, 18 k-points, 6 steps) on 16 vCPUs (Intel Xeon), summing to 11 min.", "r²SCAN single point, 9 runs: from 22 s (10 atoms, 1,183 k-points) to 3.8 min (40 atoms, 81 k-points, cell with vacuum) on 16 vCPUs, summing to 16 min.", "Together these used 8.9 vCPU-hours.", "These runs were for 5 cuts of its faces together."]}}